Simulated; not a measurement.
{"step": "Ta(NH3)I5* → Ta(NH3)I4* + I*", "face": "ε-TaN(10-11)", "about": "Part of a network of reactions for the thermal atomic layer deposition of TaN on itself. The slab was cut from the crystal at rev-vdW-DF2's lattice (a = 5.210, c = 2.913 Å), and is 9.2 Å thick, with its lowest 58% of atoms held and N outermost. In rev-vdW-DF2 it had the lowest surface energy of 12 endings with the film's own formula, of 4 low-index faces that aren't polar, each in its smallest cell. In rev-vdW-DF2's tests of this slab with Cl, CO and an adatom, a finer k-mesh than the energies' moved an energy of adsorption by up to 0.02 eV (0.7%), a wider cell (where the site was the same) by 0.006 eV (0.3%), and more held layers by 0.03 eV (1.1%), where the percentages are of those energies' mean size. Vibrations are taken on a rigid slab, so by the reduced mass the stretch of a bond to one of its N, other than H's, can be a quarter or more too low. The film is taken to be this form of the crystal, though it may grow in another, or be amorphous.", "method": "Plane-wave PAW DFT in our DFT code. rev-vdW-DF2 made the structures and vibrations, from starts that learned potentials proposed, and r²SCAN+rVV10, optB88-vdW and RPBE are single points on those structures. optB88-vdW is close kin to rev-vdW-DF2, so their agreement shows little, and RPBE has no dispersion, so it binds large fragments too weakly. A star marks what is adsorbed. Each fragment is alone in its cell on a clean face, where a film that grows is crowded and rough. Energies are electronic, with no zero-point energy unless they say so. The slab is Ta48N48, with its lowest 56 atoms held, in a cell of 1.12 nm² by 27.5 Å, with a dipole correction. Its k-mesh is 2×2 shifted for structures and 3×3 shifted for energies, which are extrapolated from a Gaussian smearing of 0.2 eV. Each energy had a search for lower electronic states. rev-vdW-DF2's also tested for a magnet, and the other methods have spin only where it found one. Wavenumbers are with the slab held still, so by the reduced mass the stretch of a bond to one of its atoms is too low, by up to about half where that atom is much the lighter. Reactants and products are each at their lowest found, and apart, from runs that aren't among those timed here. Atoms count as bonded within 1.22 times the sum of their covalent radii plus 0.1 Å, and hollows of different stacking aren't told apart.", "search": "The learned potential PET-MAD began 18 scans and 40 guesses with the bonds half made, and refined the lowest, which it also tried at 24 other places. Another learned potential climbed from 32 copies of the lowest tops. DFT tried 2 of the lowest paths, and a lower one may exist. Moves between sites and conformers are taken to be faster than the step. One calculator jumped between all these structures, which is the likely cause of any warning on its trajectory's energy.", "known_errors": ["Against 15 barriers of small molecules on Ru, Rh, Ir and NiAl, derived from measurements (three are those of functionals that match molecular beams, one of them RPBE), the mean absolute error was 0.41 eV (46% of the mean size) in rev-vdW-DF2, 0.50 (55%) in r²SCAN+rVV10, 0.35 (39%) in optB88-vdW and 0.16 (18%) in RPBE. On average rev-vdW-DF2 put the 7 from the gas 0.56 eV (77%) too low, the 5 splittings on the surface 0.29 eV (31%) too low and the 3 recombinations 0.28 eV (22%) too high. In rev-vdW-DF2, 29 differences between them of over 0.2 eV (0.87 on average) were 58% off, and 86% had the right sign. So rev-vdW-DF2 missed our pass mark (0.2 eV and 25%, with differences under 50% off and 85% right in sign). RPBE met it. Trends between faces are barely tested. No measured case had a halogen, a precursor or a large ligand, or was on Mo or a silicide.", "In all 26 whole reactions that were checked against tabulated enthalpies (of metal halides, carbonyls and RuO₄), all four methods put the way from the gaseous precursor to the film too far uphill, by a mean 1.6 to 1.9 eV a molecule (47% to 57% of the mean size). Their spread doesn't show this error, and how it's shared among the steps is unknown.", "A random 162 steps were searched again on PET-MAD alone, about three times as hard and from another seed. In rev-vdW-DF2 its top was over 0.1 eV lower (about 14% of a typical barrier) in 24, and that much higher in 11. Only 10 of the lower ones were converged saddles that lead to the products, and those were at most 0.5 eV lower.", "As a test of the program alone, VASP made r²SCAN+rVV10 single points on the same structures for 1099 steps of smaller fragments without spin. Its barriers differed from our DFT code's by a mean 0.004 eV (0.6% of their mean size), and by at most 0.03."], "outcome": "The top is a saddle that was converged on DFT's forces, with a negative curvature along its mode. DFT relaxations from its two sides gave the structures before and after it. Those could stop at 0.05 eV/Å, so either may be a shelf and no true minimum.", "top_above_the_reactants_eV": {"rev-vdW-DF2": 0.04, "r²SCAN+rVV10": 0.02, "optB88-vdW": 0.02, "RPBE": -0.01, "range": "0.05 eV, of values near zero (0.02 eV without RPBE)"}, "reaction_energy_eV": {"rev-vdW-DF2": -3.5, "r²SCAN+rVV10": -3.41, "optB88-vdW": -3.44, "RPBE": -2.99, "range": "0.51 eV, 15% of their mean size (0.09 eV without RPBE)", "signs": "agree"}, "rates": {"about": "By transition-state theory, at kT/h over the highest in free energy of the top and the two sides, with no tunnelling, diffusion or count of equivalent paths. Where two fragments meet, a constant is per site, and is to be multiplied by both coverages. The adsorbate's atoms vibrate harmonically on a rigid slab, with imaginary modes and those under 50 cm⁻¹ raised to that, which understates the entropy of what is loosely bound.", "°C": [200, 300, 400], "forward": {"rev-vdW-DF2_zero_point_change_to_the_top_eV": 0.0, "rev-vdW-DF2_prefactor_over_the_top_at_300_°C_per_s": "1.6e+12", "log10_rate_constant_per_s": {"rev-vdW-DF2": [11.9, 11.9, 12.0], "r²SCAN+rVV10": [12.0, 12.0, 12.1], "optB88-vdW": [12.0, 12.0, 12.1], "RPBE": [12.3, 12.3, 12.3], "range": [0.4, 0.4, 0.3], "range_without_RPBE": [0.1, 0.1, 0.1]}}, "backward": {"rev-vdW-DF2_zero_point_change_to_the_top_eV": -0.02, "rev-vdW-DF2_prefactor_over_the_top_at_300_°C_per_s": "7.0e+12", "log10_rate_constant_per_s": {"rev-vdW-DF2": [-24.6, -18.1, -13.5], "r²SCAN+rVV10": [-23.5, -17.2, -12.7], "optB88-vdW": [-23.8, -17.4, -12.9], "RPBE": [-18.6, -13.1, -9.3], "range": [6.0, 5.0, 4.2], "range_without_RPBE": [1.1, 0.9, 0.8]}}}, "in_rev-vdW-DF2": {"apart": {"Ta(NH3)I5*": "I to 1 Ta; I to 2 Ta; I to 3 Ta", "Ta(NH3)I4*": "Ta to 1 N and 2 Ta; I to 1 Ta (×2); I to 2 Ta", "I*": "I to 2 Ta"}, "along_the_path": {"before": {"eV_against_the_top_on_the_structures_mesh": -0.04, "parting_Ta1–I3_Å": 3.05, "bonded": "I to 1 Ta; I to 2 Ta; I to 3 Ta"}, "top": {"eV_against_the_top_on_the_structures_mesh": 0.0, "parting_Ta1–I3_Å": 3.56, "bonded": "I to 1 Ta; I to 2 Ta; I to 3 Ta"}, "after": {"eV_against_the_top_on_the_structures_mesh": -0.26, "parting_Ta1–I3_Å": 4.96, "bonded": "I to 1 Ta; I to 2 Ta (×2)"}}, "at_the_top": {"bonds_to_the_slab_Å": {"I2–Ta(s)": [2.89], "I3–Ta(s)": [2.84, 3.11], "I4–Ta(s)": [2.86, 3.28, 3.48]}, "own_bonds_Å": {"Ta1–I2": 2.81, "Ta1–I4": 2.94, "Ta1–I5": 2.68, "Ta1–I6": 2.7, "Ta1–N7": 2.23}, "bader_charge_e": -0.82, "bader_charges_e": {"Ta1": 1.47, "I2": -0.48, "I3": -0.5, "I4": -0.53, "I5": -0.41, "I6": -0.45, "N7": -1.14}, "work_function_eV": {"clean": 4.28, "with_it": 4.44}, "d_band_centre_of_the_bonded_atoms_when_clean_eV": 0.91, "moment_of_the_cell_μB": 1.59, "largest_move_of_a_slab_atom_Å": 0.09, "wavenumbers_cm-1": "32i 14 17 23 35 37 43 52 56 61 74 76 102 124 127 135 162 174 180 184 328 410 674 729 1277 1570 1592 2896 3336 3402", "structure_Å": "Ta1 0.00 0.00 3.30; I2 1.15 -2.30 2.18; I3 -2.97 -0.94 1.59; I4 1.77 1.71 1.68; I5 1.75 0.71 5.20; I6 -1.64 -1.16 5.11; N7 -1.33 1.75 2.96; H8 -1.47 1.92 1.93; H9 -2.27 1.63 3.38; H10 -0.92 2.61 3.36; Ta(s) 2.12 -1.78 -0.50; Ta(s) -1.98 -1.81 -1.23; Ta(s) -3.30 0.92 -0.53; Ta(s) 3.39 0.81 -1.26; Ta(s) -0.10 0.83 -0.87; Ta(s) 2.12 3.48 -0.54"}}, "run_times": ["a search for a fragment's poses with the learned potential PET-MAD (106 atoms): 952 s on 16 vCPUs (Intel Xeon).", "a search for a step's saddles with the learned potential PET-MAD (106 atoms): 2,263 s on 16 vCPUs (Intel Xeon).", "rev-vdW-DF2 search for a saddle and its ends in our DFT code, with the learned potential PET-MAD choosing the steps (106 atoms): 10,124 s on 16 vCPUs (Intel Xeon).", "rev-vdW-DF2 relaxation of a slab in our DFT code (96 atoms): 72 s on 16 vCPUs (AMD EPYC).", "rev-vdW-DF2 single point on a slab in our DFT code, with a search for lower electronic states, 2 runs (96 atoms): 88 to 674 s each on 16 vCPUs (AMD EPYC, Intel Xeon).", "r²SCAN+rVV10 single point on a slab in our DFT code, with a search for lower electronic states (96 atoms): 280 s on 16 vCPUs (AMD EPYC).", "optB88-vdW single point on a slab in our DFT code, with a search for lower electronic states (96 atoms): 127 s on 16 vCPUs (Intel Xeon).", "RPBE single point on a slab in our DFT code, with a search for lower electronic states (96 atoms): 103 s on 16 vCPUs (Intel Xeon).", "searches for saddles and their ends with a learned potential, and not DFT (106 atoms): 65 s on one shared H100.", "rev-vdW-DF2 single point on a slab in our DFT code, with a search for lower electronic states (106 atoms): 591 s on 32 vCPUs (Intel Xeon).", "r²SCAN+rVV10 single point on a slab in our DFT code, with a search for lower electronic states (106 atoms): 1,318 s on 32 vCPUs (AMD EPYC).", "optB88-vdW single point on a slab in our DFT code, with a search for lower electronic states (106 atoms): 418 s on 32 vCPUs (AMD EPYC).", "RPBE single point on a slab in our DFT code, with a search for lower electronic states (106 atoms): 519 s on 32 vCPUs (Intel Xeon).", "rev-vdW-DF2 force constants of an adsorbate by finite differences in our DFT code, 2 runs (106 atoms): 1,748 to 1,987 s each on 16 vCPUs (AMD EPYC)."]}